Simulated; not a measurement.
{"formula": "Ti2Pd2InGa", "space_group": "P-6m2", "property": "magnetic ground state among collinear orders", "method": {"name": "r²SCAN", "program": "dft", "known_error": "On metals with no moment on V to Ni or in an f shell in our tests, it told rightly whether a magnet has a net moment or is an antiferromagnet in 4 of 7, gave moments to 7 of 18 that have no magnetic order, and made weak magnets' moments several times too large. Its competing phases and elements may have used any of our builds. Put on one zero, their energies agreed within 0.13 meV per atom in nine of ten, but about one magnetic run in fifty ended in another state."}, "notes": ["The moments are spins alone, and a site's is that within a sphere whose radius is about 0.4 of its atom's shortest bond."], "caution": "Some of these results are doubtful; see the notes after them.", "structure": {"cell": {"a": 4.501, "c": 5.595}, "sites": [["Ti", "2g", 0, 0, 0.2368], ["Pd", "1c", "1/3", "2/3", 0], ["Pd", "1f", "2/3", "1/3", 0.5], ["In", "1d", "1/3", "2/3", 0.5], ["Ga", "1e", "2/3", "1/3", 0]], "relaxed_in": "r²SCAN", "starting_structure": "a calculated one from the Open Quantum Materials Database"}, "values": {"magnetic_order": "antiferromagnetic", "kind_of_order_is_decided_in_this_method": true, "net_moment_μB_per_formula_unit": 0.0, "site_moments_μB": {"Ti": [0.56, -0.56]}, "list_of_orders": [{"order": "the ground state's order (spins opposed in none of the Ti–Ti pairs at 2.65 Å, all at 2.95 Å and 2/3 at 4.50 Å)", "energy_meV_per_magnetic_atom": -21}, {"order": "spins opposed in none of the Ti–Ti pairs at 2.65 Å, all at 2.95 Å and none at 4.50 Å", "energy_meV_per_magnetic_atom": -19.9}, {"order": "parallel spins", "energy_meV_per_magnetic_atom": 0}, {"order": "spins opposed in all of the Ti–Ti pairs at 2.65 Å, none at 2.95 Å and none at 4.50 Å (0.2 μB on Ti)", "energy_meV_per_magnetic_atom": 27}]}, "ground_state": {"method": "r²SCAN", "program": "dft", "energy_above_hull_meV_per_atom": 39}, "notes_on_the_results": {"notes": ["By their coarse meshes of k-points, the list's energies can be several meV off.", "Spins are parallel out to 2.65 Å, and opposed in all of the Ti–Ti pairs at 2.95 Å. The spins form (101) layers 1.5 to 1.7 Å apart, two up and two down. Only some starts reach its moments, and DFT often gives such a metal moments that the real one lacks, so this one's may not be real.", "This is the lowest state found from 17 collinear starts. The list's distances and energies, per Ti, are from rougher runs with fewer k-points, on one structure close to the final one. With the two compared states relaxed and with the full k-points, this state lies 18.4 meV per Ti below parallel spins. The list leaves out further states, from +27 up."]}}